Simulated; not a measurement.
{"property": "migration barrier of a dopant or an impurity", "host": "TaC", "host_structure": "rock-salt", "guest": "Ru", "defect": "Ru on a site of Ta, paired with a vacancy of Ta", "definition": "The highest point of the lowest path that was found on which the guest can travel without end in at least one direction, counted from the defect's lowest form (a form is a relaxed local minimum). As for diffusion in equilibrium, the path needn't pass through that form, though a guest that starts there has to get out of it first. Only paths on which the vacancy stays within 4.5 Å of the guest's site count, so the path has any way that the vacancy needs round the guest as well as their exchange. At most one host atom may be on a site of another element, and it has to stay near the guest. It leaves out the energy to form the vacancy.", "method": "Plane-wave PAW DFT in our DFT code, on the host's r²SCAN lattice, with the supercell fixed and all atoms free. Forms were relaxed from many starts and joined by climbing-image elastic bands, in r²SCAN at 420 eV, in 128 sites with 2×2×2 k-points. In all it took 40 relaxations and 37 bands in r²SCAN. r²SCAN's barrier is from single points on the deciding structures, at 520 eV with 4×4×4 k-points. It has no spin polarisation. There is no zero-point, thermal, spin–orbit or added dispersion term.", "known_errors": "r²SCAN missed 10 measured activation energies of solutes in Cu and Al by 0.23 eV on average (at worst 0.56 too low). No other host was checked. The search can miss a lower form or path. A second one, with other random starts and twice the effort, moved 3 of 97 barriers by over 0.1 eV. VASP, on the same structures, came within 0.02 eV of 18 r²SCAN barriers of closed-shell defects in hosts with a gap, on average, and 0.11 at worst.", "doubts": ["Some of these results are doubtful; see the notes after them."], "migration_barrier_eV": {"r2SCAN": 4.72}, "r2SCAN_barrier_is_for_travel": "in all three dimensions", "highest_hop_in_which_the_guest_moves": {"top_over_the_lowest_form_eV": {"r2SCAN": 3.19}, "top_over_its_own_lower_end_in_r2SCAN_as_relaxed_eV": 2.76}, "directions": {"about": "These are r²SCAN's as relaxed, and those by extent count from form A. Directions and planes are in the conventional cell, and stand for their equivalents, which together may span more dimensions than one path does. All but the lowest had a lighter search, and so are upper bounds.", "r2SCAN_barriers_by_extent_of_travel_eV": {"in all three dimensions": 4.61}}, "path": {"about": "Structures and energies here are r²SCAN's as relaxed, before the final single points, and energies count from form A. A letter stands for all of a form's copies by symmetry, and a hop may be taken either way. Up to five of the lowest forms are listed, with those on the path. Other atoms than those named may lie well off their sites.", "forms": {"A": {"r2SCAN_energy_eV": 0.0, "is": "Ru on a site of Ta, with a site of Ta empty 4.5 Å from its own. Nearest to the guest are 6 C at 2.21 to 2.25 Å."}, "B": {"r2SCAN_energy_eV": 0.45, "is": "Ru on a site of Ta, with a site of Ta empty 3.2 Å from its own. Nearest to the guest are 6 C at 2.12 to 2.38 Å."}, "C": {"r2SCAN_energy_eV": 2.04, "is": "Ru on a site of Ta, with a site of Ta empty 4.5 Å from its own. Nearest to the guest are 5 C at 2.23 to 2.40 Å."}, "D": {"r2SCAN_energy_eV": 2.18, "is": "Ru on a site of Ta, with a site of Ta empty 3.2 Å from its own. Nearest to the guest are 7 C at 2.12 to 2.36 Å."}, "E": {"r2SCAN_energy_eV": 2.32, "is": "Ru on a site of Ta, with a site of Ta empty 3.2 Å from its own. Nearest to the guest are 5 C at 2.12 to 2.34 Å."}}, "hops": [{"hop": 1, "between": ["B", "B"], "largest_moves": "Ta by 3.0 Å", "r2SCAN_energies_along_it_eV": [0.45, 0.88, 2.51, 4.24, 4.61, 4.44, 3.51, 1.54, 0.68, 0.45], "is_the_highest": true}, {"hop": 2, "between": ["B", "B"], "largest_moves": "Ru by 2.7 Å", "r2SCAN_energies_along_it_eV": [0.45, 1.0, 2.55, 3.22, 2.76, 1.71, 0.79, 0.48]}], "a_sequence_of_hops_that_repeats": [1, 2], "at_the_highest_saddle": "Nearest to the guest are 3 C at 2.00 to 2.11 Å and 2 C at 2.39 Å.", "r2SCAN_top_of_the_lowest_path_found_that_passes_through_A_as_relaxed_eV": 5.32}, "r2SCAN_as_relaxed_by_sites_in_the_supercell_eV": {"128": 4.61}, "structures": {"about": "The cells are the host's r²SCAN ones. The atoms are those within 4.5 Å of the guest, in Å from it, as r²SCAN relaxed them. The saddle needn't lie beside the lowest form.", "space_group": "Fm-3m (225)", "conventional_cell_ang": [[4.462, 0.0, 0.0], [0.0, 4.462, 0.0], [0.0, 0.0, 4.462]], "supercell_ang": [[0.0, 8.924, 8.924], [8.924, 0.0, 8.924], [8.924, 8.924, 0.0]], "lowest_form": ["Ru 0.00 0.00 0.00", "C 0.00 -0.01 -2.21", "C 0.00 -0.01 2.23", "C 0.00 2.23 0.08", "C 2.24 -0.01 0.08", "C -2.24 -0.01 0.07", "C 0.00 -2.25 0.07", "Ta 0.00 2.18 -2.13", "Ta 2.18 0.00 -2.13", "Ta -2.19 -0.01 -2.14", "Ta -0.01 -2.20 -2.14", "Ta 2.21 2.21 0.07", "Ta -2.23 2.21 0.07", "Ta -2.22 -2.22 0.07", "Ta 2.21 -2.23 0.07", "Ta -0.01 2.16 2.34", "Ta 2.17 -0.01 2.34", "Ta -2.18 -0.01 2.35", "Ta 0.00 -2.18 2.35", "C 2.22 2.22 -2.15", "C -2.23 2.22 -2.15", "C -2.23 -2.24 -2.15", "C 2.23 -2.24 -2.15", "C 2.22 2.22 2.30", "C -2.23 2.22 2.30", "C 2.22 -2.24 2.30", "C -2.23 -2.24 2.30", "Ta -0.01 -0.01 -4.47"], "highest_saddle": ["Ru 0.00 0.00 0.00", "C 0.22 -1.98 0.22", "C 0.21 0.37 -2.07", "C -2.07 0.37 0.21", "C 2.33 0.40 0.30", "C 0.30 0.40 2.33", "Ta 1.22 2.00 1.22", "Ta 0.22 -1.89 -2.05", "Ta -2.05 -1.89 0.22", "Ta -1.97 0.34 -1.97", "C -0.03 2.82 -0.03", "Ta 2.46 -1.86 0.21", "Ta 0.21 -1.86 2.46", "Ta -2.00 0.44 2.41", "Ta 2.41 0.44 -2.00", "Ta 0.24 2.60 -2.07", "Ta -2.07 2.60 0.24", "C -2.02 -1.89 -2.02", "C -2.00 -1.86 2.43", "C 2.43 -1.86 -2.00", "Ta 2.61 0.21 2.61", "C -2.04 2.59 -2.04", "C 2.45 -1.91 2.45", "C -2.06 2.60 2.43", "C 2.43 2.60 -2.06", "Ta 0.22 -4.11 0.22", "Ta 0.21 0.37 -4.30", "Ta -4.30 0.37 0.21", "C 2.59 2.58 2.59"]}, "notes_on_the_results": {"doubts": ["The lowest form has the vacancy as far from the guest as the definition allows, so they may repel, and be kept together only by the definition. r²SCAN's barrier counts from a separation of 4.5 Å, and leaves out any work to bring the vacancy there."]}, "warnings_in_any_run_including_those_set_aside": {"cutoff_below_recommended": "The cutoff of 420 eV is below the recommended 500 eV.", "neb_electronic_states": "The barrier may be based on energies from two different electronic states.", "neb_end_point": "The last end point is at least 2.044 eV higher than another geometry on the same side of the energy maximum, so the barrier from this end point is underestimated."}, "run_times": ["a stretch of the search, which is many r²SCAN relaxations and elastic bands, in our DFT code, 7 runs (127 atoms): 1,774 to 7,132 s each on 16 vCPUs (AMD EPYC).", "r²SCAN single point, at the higher cutoff and on the finer mesh, in our DFT code, 3 runs (127 atoms): 357 to 443 s each on 16 vCPUs (AMD EPYC)."]}